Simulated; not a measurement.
{"formula": "AgAuSn2Te4", "space_group": "P2/m", "property": "plasma frequency and Fermi velocity", "method": {"name": "r²SCAN+rVV10", "program": "The DFT code and BoltzTraP2 26.3.1", "known_error": "In our tests on 28 metals, its plasma frequencies missed the measured ones by 13% in the median and were mostly too high, most of all in the magnets Fe and FeSn, at 1.7 and 2.6 times the measured."}, "notes": ["BoltzTraP2 interpolated the bands from 275 irreducible k-points. The sums over the Fermi surface are at 300 K, without spin–orbit coupling. The plasma frequency is Drude's, unscreened. All electrons are taken to have one mean free path λ, which isn't calculated. Correlations that make electrons heavier are left out."], "values": {"plasma_frequency_eV": 4.82, "rms_fermi_velocity_1e5_m_per_s": 8.44, "resistivity_times_mean_free_path_1e-16_ohm_m2": 19.8, "lowest_plasma_frequency_eV": 4.69, "highest_plasma_frequency_eV": 4.96, "resistivity_times_mean_free_path_along_best_axis_1e-16_ohm_m2": 18.9, "resistivity_times_mean_free_path_along_worst_axis_1e-16_ohm_m2": 20.8}, "structure": {"cell": {"a": 7.294, "b": 4.253, "c": 7.389, "beta": 110.03}, "sites": [["Ag", "1a", 0, 0, 0], ["Au", "1f", 0, 0.5, 0.5], ["Sn", "1e", 0.5, 0.5, 0], ["Sn", "1g", 0.5, 0, 0.5], ["Te", "2m", 0.2341, 0, 0.742], ["Te", "2n", 0.2364, 0.5, 0.2465]], "relaxed_in": "r²SCAN+rVV10", "starting_structure": "a calculated one from the Alexandria database"}, "ground_state": {"method": "r²SCAN+rVV10", "program": "dft", "energy_above_hull_meV_per_atom": 23, "magnetic_order": "none"}, "notes_on_the_results": {"notes": ["The plasma frequency is 4.96 eV at 15° from the normal to the ab plane, 4.81 along b and 4.69 at 15° from a, with a root mean square of 4.82. On their own k-mesh, these sums have 0.34 states per eV and atom at the Fermi level.", "The resistivity times λ is 18.9 × 10⁻¹⁶ Ω m² at 7° from [101], 19.9 along b and 20.8 at 8° from [10−1], with a harmonic mean of 19.8."]}, "run_times": {"this_property": ["r²SCAN+rVV10 single point with band energies, 3 runs (8 atoms, 224 k-points): from 10 s (bands at 104 k-points) to 16 s (bands at 320 k-points) on 16 vCPUs (AMD EPYC), summing to 38 s.", "BoltzTraP2, band interpolation and Boltzmann transport, 2 runs (8 atoms, 5 bands): 7 s (104 irreducible k-points) and 8 s (275 irreducible k-points) on 4 vCPUs (AMD EPYC).", "Together these used 11 vCPU-minutes."]}}